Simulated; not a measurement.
{"formula": "CaP2O6", "space_group": "Cc", "property": "surface energy and band edges", "of": {"face": "(0 1 0)", "termination": "O, with P (out of CaP) at 0.64 Å, Ca (out of CaP) at 0.84 Å, O at 1.15 Å, O at 1.30 Å and O at 1.79 Å beneath it as cut"}, "method": {"name": "r²SCAN on a slab", "program": "dft"}, "notes": ["The cut isn't flat, but goes round some atoms.", "The cut breaks 10.1 Ca–O (2.33 to 2.45 Å) and 2.0 P–O (1.62 Å) bonds per nm², for the two new faces together.", "The slab is bare and stoichiometric. A learned potential (PET-OMat) chose its cut and starting positions, from which r²SCAN relaxed it, with its middle held.", "The remaining notes are on the crystal's structure and ground state.", "The gap in r²SCAN is typically 20 to 30% too narrow, by our tests."], "caution": "Some of these results are doubtful; see the notes after them.", "structure": {"cell": {"a": 9.571, "b": 9.497, "c": 10.398, "beta": 93.37}, "sites": [["Ca", "4a", 0, 0.008, 0], ["Ca", "4a", 0.1739, 0.3197, 0.4835], ["P", "4a", 0.1836, 0.3122, 0.9131], ["P", "4a", 0.3776, 0.0138, 0.5965], ["P", "4a", 0.4126, 0.2676, 0.7495], ["P", "4a", 0.4378, 0.2337, 0.2435], ["O", "4a", 0.0275, 0.1778, 0.3404], ["O", "4a", 0.0656, 0.3578, 0.8064], ["O", "4a", 0.1259, 0.215, 0.0074], ["O", "4a", 0.2446, 0.0808, 0.5447], ["O", "4a", 0.26, 0.4433, 0.9535], ["O", "4a", 0.2839, 0.2179, 0.8285], ["O", "4a", 0.3368, 0.1081, 0.1954], ["O", "4a", 0.3612, 0.3631, 0.6422], ["O", "4a", 0.3682, 0.3155, 0.3442], ["O", "4a", 0.4607, 0.1214, 0.6945], ["O", "4a", 0.4809, 0.0404, 0.0087], ["O", "4a", 0.4937, 0.311, 0.1324]], "relaxed_in": "r²SCAN", "starting_structure": "a measured one from the Crystallography Open Database", "slab": {"atoms": 108, "thickness_A": 14.2, "surface_cell": {"a": 9.57, "b": 10.4, "gamma": 86.6}}}, "values": {"surface_energy_J_per_m2": null, "ionisation_energy_eV": null, "electron_affinity_eV": null}, "ground_state": {"method": "r²SCAN", "program": "dft", "energy_above_hull_meV_per_atom": 0, "magnetic_order": "none"}, "notes_on_the_results": {"notes": ["More than 3.5 Å below the face, neighbouring atoms move 0.6 Å against each other as the slab relaxes, so it may no longer be a piece of this crystal. So its figures are unreliable, and none is given as a value."], "on_the_method": {"known_error": "None applies, since it gives no value."}}, "run_times": {"this_property": ["The learned potential PET-OMat, first guess at the structure, which DFT may not use (36 atoms): 17 s on 4 vCPUs (AMD EPYC).", "The learned potential PET-OMat, screening and relaxations of candidate slabs, 4 runs: from 2.6 min (at most 128 atoms, 1 face) to 12 min (at most 128 atoms, 12 faces) on 16 vCPUs, summing to 26 min.", "r²SCAN single point, 4 runs: from 28 s (72 atoms, 9 k-points, cell with vacuum) to 6.7 min (108 atoms, 45 k-points, cell with vacuum) on 16 vCPUs (AMD EPYC), summing to 10 min.", "r²SCAN single point, 2 runs (36 atoms): 24 s (30 k-points) and 25 s (3×3×3 k-mesh) on 4 vCPUs.", "r²SCAN single point, 2 runs: 11 s (36 atoms, 36 k-points) and 64 s (108 atoms, 6 k-points, cell with vacuum) on 16 vCPUs.", "r²SCAN relaxation in a fixed cell (108 atoms, 4 k-points, cell with vacuum, 8 steps): 91 s on 16 vCPUs (Intel Xeon).", "r²SCAN single point with band energies (36 atoms, 16 k-points, bands at 1 k-point): 19 s on 4 vCPUs (AMD EPYC).", "HSE06 single point with band energies (36 atoms, 16 k-points, bands at 1 k-point): 32 s on 16 vCPUs (AMD EPYC).", "Together these used 11 vCPU-hours.", "These runs were for 3 cuts of its faces together."]}}